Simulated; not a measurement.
{"formula": "Ca3Hf2TiAs6", "space_group": "C2/m", "property": "Bader charges", "method": {"name": "r²SCAN, with Bader's analysis of the density", "program": "our DFT code", "known_error": "In our tests on over 100 crystals, our DFT code's and VASP's mean charges of an element differed by 0.01 e in the median, and by about 0.3 e at most, in perchlorates, where our DFT code's match a calculation with all the electrons."}, "notes": ["A Bader charge is not an oxidation state: in a salt it's usually smaller, and in an alloy it also counts how the atoms share the space.", "Our own script averages the atoms' charges, and gives any maximum of the density on a bond between two like atoms of a non-metal or metalloid to those atoms.", "Electrons between the atoms, as in an electride, count as an atom's unless the density has a maximum there.", "The values leave out spin–orbit coupling."], "values": {"mean_charges_e": {"Ca": 1.41, "Hf": 1.88, "Ti": 1.6, "As": -1.6}, "mean_basin_volumes_Å3": {"Ca": 13.6, "Hf": 14.2, "Ti": 10.9, "As": 31.2}}, "structure": {"cell": {"a": 6.758, "b": 11.71, "c": 7.118, "beta": 108.48}, "sites": [["Ca", "2a", 0, 0, 0], ["Ca", "4g", 0, 0.3317, 0], ["Hf", "4h", 0, 0.1663, 0.5], ["Ti", "2d", 0, 0.5, 0.5], ["As", "4i", 0.2474, 0, 0.721], ["As", "8j", 0.2365, 0.3367, 0.7202]], "relaxed_in": "r²SCAN", "starting_structure": "a calculated one from the Alexandria database"}, "ground_state": {"method": "r²SCAN", "program": "our DFT code", "energy_above_hull_meV_per_atom": 7, "magnetic_order": "none"}, "run_times": {"this_property": ["Our DFT code, r²SCAN single point with Bader charges (12 atoms, 360 k-points): 24 s on 16 vCPUs (AMD EPYC)."]}}